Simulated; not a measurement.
{"formula": "HgCd2Te3", "space_group": "Cc", "property": "spontaneous polarisation and its reversal", "method": {"name": "r²SCAN+rVV10, by the Berry phase along a path from a relaxed non-polar structure, at 0 K", "program": "The DFT code, with our own scripts for that structure, the path, the branch and the barrier", "known_error": "The error of these figures isn't known, since our tests against measurement counted no such run."}, "notes": ["Of five far references that were found, DFT was given only the two that a learned potential, PET-OMat, chose after relaxing each itself. No value here is the potential's.", "References were sought only in the crystal's primitive cell. An antipolar order that needs a larger cell wasn't tried, and could lie far lower, even below the crystal.", "The search can miss a real ferroelectric, as in our tests it did NaNO₂, which reverses by turning its groups.", "Spin–orbit coupling, which the path leaves out, may narrow the gap along it, and if it closes the gap the polarisation doesn't hold.", "The remaining notes are on the crystal's structure and ground state.", "The ground state's two gaps alone don't show whether spin–orbit coupling has inverted the bands.", "Without spin–orbit coupling, a narrow gap in r²SCAN+rVV10 of a compound of Sb, Te, Hg or Tl can be too wide as well as too narrow.", "With spin–orbit coupling a gap in r²SCAN+rVV10 is usually too narrow, unless the bands are inverted, so it needn't be nearer the real one than the gap without."], "caution": "Some of these results are doubtful; see the notes after them.", "values": {"spontaneous_polarisation_μC_per_cm2": null, "switching_barrier_upper_bound_meV_per_atom": null, "polar_well_depth_upper_bound_meV_per_atom": null, "ideal_switching_field_upper_bound_MV_per_cm": null}, "structure": {"cell": {"a": 7.985, "b": 13.828, "c": 7.989, "beta": 109.52}, "sites": [["Hg", "4a", 0, 0.0832, 0], ["Cd", "4a", -0.0007, 0.4168, 0.0005], ["Cd", "4a", 0.0005, 0.25, 0.5005], ["Te", "4a", 0.3751, 0.2497, 0.6261], ["Te", "4a", 0.3744, 0.4164, 0.1247], ["Te", "4a", 0.3759, 0.0835, 0.126]], "relaxed_in": "r²SCAN+rVV10", "starting_structure": "a calculated one from the Alexandria database"}, "ground_state": {"method": "r²SCAN+rVV10", "program": "dft", "energy_above_hull_meV_per_atom": 4, "magnetic_order": "none"}, "notes_on_the_results": {"notes": ["This run failed a check, so its figures are only in these notes, as calculated, and aren't given as values. The route that was found is so long and so high that it says little of the crystal's own polarisation.", "The polarisation came out as 46.1 μC/cm², along +c. The polarisation is the change from the reference, a non-polar structure halfway to the reversed crystal, on the one branch that the Berry phase follows over 11 points of a path from there to the crystal, which are interpolated and not relaxed. It is the charge that this route carries, and one that moves other atoms, or turns whole molecules, can give another size or the opposite sign.", "Relaxed with its symmetry held, the reference has space group P-1, and came out 94.6 meV per atom above the crystal.", "With its own axes and origin, it has a = 7.345 Å, b = 7.573 Å, c = 7.765 Å, alpha = 84.27°, beta = 71.27° and gamma = 62.14°, with Hg at 1a (0, 0, 0), Hg at 1f (0.5, 0, 0.5), Cd at 2i (0.1261, 0.6932, 0.5191), Cd at 2i (0.3294, 0.3698, 0.979), Te at 2i (0.0601, 0.3937, 0.7383), Te at 2i (0.2946, 0.9394, 0.2907) and Te at 2i (0.378, 0.7092, 0.7948).", "From the reference to the crystal, the crystal's sites move along the polarisation by Hg +0.99, Cd1 +0.92, Cd2 +1.08, Te1 +0.13, Te2 −0.36 and Te3 +0.23 Å, measured from the mean of the Te atoms. The largest shift in any direction is 1.91 Å, of Cd.", "Barrier to reversal: at most 235 meV per atom, at 49% of the way from the crystal to the reference. The points between the two are interpolated and not relaxed, so the hump may be far smaller or absent on a better path, and another route could be easier. Without the hump, the barrier would be the reference's own height.", "Ideal switching field: at most 129 MV/cm, from the path's steepest slope of the energy against the polarisation, with the whole crystal turning over at once. Real crystals switch at far lower fields, by moving the walls between domains, if they don't break down first.", "The path has a gap at every point that was calculated, and the reference's is 0.54 eV.", "Another reference, in space group P-1, lies 208 meV per atom above the crystal. Its unrelaxed path's barrier is 367 meV per atom. By that route the polarisation would be 46.0 μC/cm² along [0.67 0 1], since other atoms end in other places, and so more or less charge is carried across the crystal.", "The search found only far references, which take a large shear, or a shift of over 1.2 Å for some atom or 0.56 Å as a root mean square. A real crystal may well not switch by so long a route."]}, "run_times": {"this_property": ["The learned potential PET-OMat, screening of polarisation-switching paths (12 atoms, 5 paths): 40 s on 4 vCPUs (AMD EPYC).", "r²SCAN+rVV10 relaxation, 4 runs (12 atoms): from 13 s (4×4×4 k-mesh, 2 steps) to 57 s (4×4×4 k-mesh, 15 steps) on 16 vCPUs (AMD EPYC), summing to 2.7 min.", "r²SCAN+rVV10 single point, 2 runs (12 atoms): 13 s (100 k-points) and 18 s (120 k-points) on 16 vCPUs (AMD EPYC).", "r²SCAN+rVV10 single point with band energies, 7 runs (12 atoms): from 9 s (3×3×3 k-mesh, bands at 15 k-points) to 22 s (3×3×3 k-mesh, bands at 125 k-points) on 16 vCPUs (AMD EPYC), summing to 1.8 min.", "r²SCAN+rVV10 single point with Berry-phase polarisation, 21 runs (12 atoms, 100 k-points): 12 to 26 s each on 16 vCPUs (AMD EPYC), summing to 6.6 min.", "Together these used 3.1 vCPU-hours."]}}